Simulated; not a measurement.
{"formula": "RbLi2(NH2)3", "space_group": "Cmcm", "property": "orbital make-up of the electronic states", "method": {"name": "r²SCAN+rVV10, with Löwdin's projections of the states", "program": "our DFT code", "known_error": "In our tests on 61 crystals, our DFT code and VASP agreed within 0.05 eV on a centre and 1 point on a share nine times in ten, but another choice of orbitals often changes a share by 10 to 60% of itself, and typically moves a centre by 0.1 eV, or by 0.3 for an early metal's d and 0.7 for a metal's p."}, "notes": ["Our DFT code projects the states on free atoms' orbitals, made orthogonal by Löwdin's method, and our own script averages over energy, so counts and shares are approximate.", "A shell's centre is the mean energy of the middle 80% of its filled states, over all its element's atoms, and its marks are the means around their 10% and 90% points. Its count includes its share of the bonds, so a formally empty shell has one too.", "What a shell has below the lowest energy that is counted, as in the 2s bands of N, O and F, is left out, so its count can be short.", "Energies are from the valence-band top, and states are counted down to −12 eV, or −17 for Rb 4p. A shell may have gaps between its marks, so its centre is a mean and needn't be a level. Weight in a distant band can pull a mark far out, and the centre too.", "The shares of the highest filled and the lowest empty state are means over any states that are degenerate with them. Those within 0.3 eV can differ, since a flatter band nearby can outweigh that state.", "These states are calculated without spin–orbit coupling, which would split Rb 4p.", "The remaining notes are on the crystal's structure and ground state.", "The gap in r²SCAN+rVV10 is typically 20 to 30% too narrow, by our tests."], "caution": "Some of these results are doubtful; see the notes after them.", "values": {"filled_shells": {"Rb 4p": {"electrons_per_atom": 6.0, "centre_eV": -10.95, "lower_mark_eV": -11.0, "upper_mark_eV": -10.9}, "N 2p": {"electrons_per_atom": 4.5, "centre_eV": -3.01, "lower_mark_eV": -6.7, "upper_mark_eV": -0.6}, "H 1s": {"electrons_per_atom": 0.4, "centre_eV": -6.16, "lower_mark_eV": -7.0, "upper_mark_eV": -3.5}}, "shares_within_0.3_eV_of_the_valence_band_top_percent": {"N 2p": 96, "the rest": 4}, "shares_within_0.3_eV_of_the_conduction_band_bottom_percent": {"H 1s": 9, "N 2p": 8, "the rest": 83}, "shares_of_the_highest_filled_state_percent": {"N 2p": 98, "the rest": 2}, "shares_of_the_lowest_empty_state_percent": {"H 1s": 9, "N 2p": 5, "the rest": 86}}, "structure": {"cell": {"a": 8.504, "b": 10.826, "c": 5.21}, "sites": [["Rb", "4c", 0, 0.2159, 0.25], ["Li", "8e", 0.3544, 0, 0], ["N", "4c", 0, 0.599, 0.25], ["N", "8g", 0.2249, 0.8979, 0.25], ["H", "8g", 0.0927, 0.6589, 0.25], ["H", "8g", 0.1144, 0.9348, 0.25], ["H", "8g", 0.202, 0.8056, 0.25]], "relaxed_in": "r²SCAN+rVV10", "starting_structure": "a calculated one from the Materials Project"}, "ground_state": {"method": "r²SCAN+rVV10", "program": "our DFT code", "energy_above_hull_meV_per_atom": 10, "magnetic_order": "none"}, "notes_on_the_results": {"notes": ["The highest energy at which Rb 4p holds most of the states is −10.88 eV, and the next band begins 3.80 eV above that.", "The rest of the states lies in shells that aren't named, such as most elements' outer s, or in no orbital, as between the atoms. At the conduction-band bottom it is so large that the named shells are a poor description. Most metals' empty p shells aren't projected on, so their neighbours' counts and shares take in part of that weight."]}, "run_times": {"this_property": ["Our DFT code, r²SCAN+rVV10 single point with density of states (24 atoms, 80 k-points, 891-point k-mesh for the density of states): 17 s on 16 vCPUs (AMD EPYC)."]}}